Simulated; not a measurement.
{"formula": "FeTiSbO6", "space_group": "P4_2nm", "property": "magnetic ground state among collinear orders", "method": {"name": "r²SCAN+U (U = 2.5 eV on Fe and 1.4 eV on Ti)", "program": "dft", "known_error": "On oxides and halides with a U in our tests, it told rightly whether a magnet has a net moment or is an antiferromagnet in 158 of 184, missed measured ordered moments by 0.3 μB on average, and gave an order to 10 of 11 that really have none. Its competing phases and elements may have used one too. Put on one zero, their energies agreed within 0.13 meV per atom in nine of ten, but about one magnetic run in fifty ended in another state."}, "notes": ["The moments are spins alone, and a site's is that within a sphere whose radius is about 0.4 of its atom's shortest bond.", "A label such as O1 counts that element's sites, in the structure's order.", "The values with spin–orbit coupling rest on a further run, with no atom moved and the spins started along c. All the others leave it out.", "In our tests on oxides, the gap in r²SCAN with a U missed measured ones by 0.5 eV on average, and was about as often too wide as too narrow."], "caution": "Some of these results are doubtful; see the notes after them.", "structure": {"cell": {"a": 4.633, "c": 9.134}, "sites": [["Fe", "2a", 0, 0, 0], ["Ti", "2a", 0, 0, 0.3304], ["Sb", "2a", 0, 0, 0.6666], ["O", "4c", 0.1919, 0.1919, 0.4989], ["O", "4c", 0.1963, 0.1963, 0.171], ["O", "4c", 0.1983, 0.1983, 0.8299]], "relaxed_in": "r²SCAN+U (U = 2.5 eV on Fe and 1.4 eV on Ti)", "starting_structure": "a calculated one from the Materials Project"}, "values": {"magnetic_order": "antiferromagnetic", "kind_of_order_is_decided_in_this_method": true, "net_moment_μB_per_formula_unit": 0.0, "site_moments_μB": {"Fe": [4.04, -4.04], "O1": [0.07, -0.07], "O2": [0.09, -0.09], "O3": [0.09, -0.09]}, "with_spin_orbit": {"sizes_of_spin_moments_μB": {"Fe": 4.04}}, "without_it_on_the_same_k_points": {"sizes_of_spin_moments_μB": {"Fe": 4.04}}, "list_of_orders": [{"order": "the ground state's order (spins opposed in half of the Fe–Fe pairs at 4.63 Å and half at 5.62 Å)", "energy_meV_per_magnetic_atom": -10.0}, {"order": "spins opposed in none of the Fe–Fe pairs at 4.63 Å and all at 5.62 Å", "energy_meV_per_magnetic_atom": -2.9}, {"order": "spins opposed in all of the Fe–Fe pairs at 4.63 Å and half at 5.62 Å", "energy_meV_per_magnetic_atom": -2.3}, {"order": "spins opposed in none of the Fe–Fe pairs at 4.63 Å and half at 5.62 Å", "energy_meV_per_magnetic_atom": -1.5}, {"order": "parallel spins", "energy_meV_per_magnetic_atom": 0}]}, "ground_state": {"method": "r²SCAN+U", "program": "dft", "energy_above_hull_meV_per_atom": 6}, "notes_on_the_results": {"notes": ["By their coarse meshes of k-points, the list's energies can be several meV off.", "Spins are opposed in half of the Fe–Fe pairs at 4.63 Å and in half at 5.62 Å. The spins form (100) layers 2.3 Å apart, two up and two down.", "This is the lowest state found from eight collinear starts. The list's distances and energies, per Fe, are from rougher runs with fewer k-points, on the structure relaxed from parallel spins. With the full k-points, and relaxed only where that promised a gain, this state lies 10.0 meV per Fe below parallel spins. Relaxing this order promised next to no gain, so its structure is the one to which the parallel start relaxed. The list leaves out the state without moments, which lies at +2568."]}}